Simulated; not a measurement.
{"formula": "Sc3ZrN4", "space_group": "Cmmm", "property": "Raman spectrum", "method": {"name": "harmonic modes at Γ, from force constants by perturbation theory in r²SCAN", "program": "The DFT code, with our own scripts for the modes and their symmetries", "known_error": "In our tests on 8 metals, half of 23 measured Raman lines were met within 2.1%, but three were 13 to 15% off."}, "notes": ["Only a few kinds of bond are examined in naming a mode's motion, so it may also stretch others.", "The lines' areas aren't calculated.", "The k-points can move a metal's low modes far: in our tests a denser mesh raised one by half in one metal, and made a large imaginary one real in another."], "caution": "Some of these results are doubtful; see the notes after them.", "values": {"lines_allowed_by_symmetry": 6, "strongest_line_cm-1": null, "strongest_line_percent_of_area": null, "strongest_line_efficiency_1e-9_per_cm_per_sr": null, "total_efficiency_1e-9_per_cm_per_sr": null, "lines": [{"frequency_cm-1": 454, "symmetry": "B3g", "kinetic_energy_and_motion": "N 100%; stretches Sc–N"}, {"frequency_cm-1": 462, "symmetry": "B1g", "kinetic_energy_and_motion": "N 100%; stretches Sc–N"}, {"frequency_cm-1": 489, "symmetry": "Ag", "kinetic_energy_and_motion": "N 100%; stretches Zr–N and Sc–N"}, {"frequency_cm-1": 498, "symmetry": "B2g", "kinetic_energy_and_motion": "N 100%; stretches Zr–N and Sc–N"}, {"frequency_cm-1": 611, "symmetry": "B1g", "kinetic_energy_and_motion": "N 100%; stretches Sc–N"}, {"frequency_cm-1": 632, "symmetry": "Ag", "kinetic_energy_and_motion": "N 100%; stretches Zr–N and Sc–N"}], "optical_modes_by_where_symmetry_allows_them": {"Raman": "2Ag + 2B1g + B2g + B3g", "infrared": "4B1u + 5B2u + 5B3u", "neither Raman nor infrared": "Au"}}, "structure": {"cell": {"a": 6.39, "b": 9.029, "c": 3.197}, "sites": [["Sc", "2a", 0, 0, 0], ["Sc", "4f", 0.25, 0.25, 0.5], ["Zr", "2b", 0.5, 0, 0], ["N", "4h", 0.251, 0, 0.5], ["N", "4i", 0, 0.2512, 0]], "relaxed_in": "r²SCAN", "starting_structure": "a calculated one from the Alexandria database"}, "ground_state": {"method": "r²SCAN", "program": "dft", "energy_above_hull_meV_per_atom": 0, "magnetic_order": "none"}, "notes_on_the_results": {"notes": ["In r²SCAN the crystal has no gap, so any laser would be in resonance.", "A separate calculation of its harmonic spectrum, by frozen waves, found no imaginary mode at its own wavevectors."]}, "run_times": {"this_property": ["r²SCAN DFPT Γ-point phonons with their ground state (8 atoms, 960 k-points): 11 min on 16 vCPUs (Intel Xeon)."]}}